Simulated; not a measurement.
{"material": "amorphous AlSmO₃ on Si", "family": "amorphous insulators on silicon, germanium and other cubic channels", "design": {"channel": "Si", "host": "Al", "guest": "Sm", "share": 0.5, "nitrogen": 0}, "what": "one periodic stack of amorphous AlSmO₃ and Si(001), with two interfaces", "formula": "Al24Sm24O88Si88", "method": "A stack is periodic, with two abrupt interfaces on Si(001), and has no native oxide, interlayer, hydrogen or fixed charge. The insulator has just enough extra anions to take the electrons of the faces' cut bonds. The insulator was melted and quenched between the faces by the learned potential PET-MAD, with every mass set to 25 u, under restraints that keep the channel whole, its back bonds free of anions, the anions apart and the film unpolarised. Then r²SCAN relaxed it for up to about eight steps at one k-point, with the channel's inner planes held, and lined up the two sides by the potentials at their atoms. The insulator's edges are medians over 6 cells of the glass alone, which PET-MAD quenched and r²SCAN relaxed. They are from PBE0 with 1/ε∞ of exact exchange, in one snapshot of PET-MAD's zero-point and 300 K vibrations. The channel's edges are HSE06's at r²SCAN's lattice, with the valence edge raised as spin–orbit coupling raises r²SCAN's. The code is our DFT code, but for the channel's lattice and spin–orbit shift and the glass's ε∞, which are VASP's.", "check_against_measurements": {"summary": "This method failed its check, against internal photoemission from one group on 12 channels and photoemission from seven groups on silicon. Between channels, a change in the insulator's conduction edge over the channel's valence edge was 0.68 eV off (root mean square), where 0.5 was allowed and predicting no change gives 0.70. A change of insulator was 0.69 eV off for electrons, against 0.64, and 0.87 for holes, against 0.92. Without silica, both were about twice as far off as predicting no change. Against internal photoemission, the conduction edges of insulators other than silica lay 0.5 eV too low on silicon, on average, and 0.5 eV too high on germanium. Barriers for holes were 0.7 eV too high on average, and Al₂O₃'s and HfO₂'s on silicon 0.9 to 2.3 eV too high. Nine of the alloy channels weren't compared, SiGe among them. The channel's gap, which the barrier for electrons subtracts, is unchecked, as are the density, the permittivity and the bonds.", "properties": {}}, "known_limit": "Where our DFT code holds a lanthanide's 4f shell in the core, it uses pslibrary's PAW files with an added f projector. That projector was set by agreement with VASP, so a repeat in VASP isn't wholly independent.", "caveats": ["The potential feels no long-range field, and it sets where the ions near the interface end up, and so the interface's dipole. Melting eight pairs again in r²SCAN moved their mean barriers by up to 0.7 eV, and the standard errors leave that out.", "A stack has a gap if r²SCAN gives it over 0.3 eV at its one k-point. The others are averaged in, and the mean is unsound if they are the majority.", "The learned potential treated Sm as Y. DFT has Sm with its 4f shell in the core, so the edges leave out any 4f levels.", "By our own rule, a cell is partly crystallised if its cations' strongest Bragg peak is over half a perfect crystal's. Glassy ones have 0.15 to 0.4 of it, and some lie between.", "The hybrid's gaps of these glasses can miss those of real films by about 2 eV either way. Silica's is 9.9 eV against a measured 8.9 (Afanas'ev and Stesmans, 2000)."], "against_photoemission": "This very pair wasn't compared. In the check's Al₂O₃ on Si, the insulator's conduction edge over the channel's valence edge is 1.37 eV below the median of 4 series of measurements (whose values span 0.6 eV), and the barrier for holes is 1.87 eV above the median of 6 series of measurements (whose values span 1.0 eV). In the check's Al₂Hf₂O₇ on Si, the insulator's conduction edge over the channel's valence edge is 0.76 eV below one group's measured value, and the barrier for holes is 1.77 eV above one group's measured value. In the check's AlLaO₃ on Si, the insulator's conduction edge over the channel's valence edge is within 0.1 eV of one group's measured value, and the barrier for holes is 0.36 eV above what follows from that group's gap of the insulator. This design may miss by another amount.", "this_stack": {"electron_barrier_ev": 1.727, "hole_barrier_ev": 3.383, "r2scan_gap_at_one_k_point_ev": 1.225}, "mean_of_all_stacks": {"electron_barrier_ev": 2.06, "hole_barrier_ev": 3.05, "percent_with_a_gap": 90.0}, "partly_crystallised": false, "strongest_bragg_peak_of_the_cations": 0.183, "mean_atom_of_the_channel_faces": {"bonds_to_insulator_anions": 2.062, "bonds_to_insulator_cations": 0.0, "bonds_along_the_face": 0.0, "share_with_under_four_bonds": 0.0}, "largest_force_left_ev_angstrom": 0.191, "quench_ps": 14.1, "structure_from_learned_potential": {"lattice_angstrom": [[10.88, 0.0, 0.0], [0.0, 10.88, 0.0], [0.0, 0.0, 30.866]], "sites_fractional": [["Si", 0.9802, 0.97, 0.4473], ["Si", 0.27, 0.2751, 0.4433], ["Si", 0.0227, 0.5299, 0.4409], ["Si", 0.2389, 0.727, 0.4443], ["Si", 0.5091, 0.0228, 0.4418], ["Si", 0.7227, 0.2267, 0.4363], ["Si", 0.4892, 0.4699, 0.4325], ["Si", 0.7727, 0.7603, 0.4437], ["Si", 0.1237, 0.3768, 0.3992], ["Si", 0.37, 0.1284, 0.3974], ["Si", 0.126, 0.8713, 0.4011], ["Si", 0.3746, 0.6223, 0.3963], ["Si", 0.6262, 0.3646, 0.3894], ["Si", 0.8783, 0.1168, 0.4004], ["Si", 0.6226, 0.8714, 0.4017], ["Si", 0.881, 0.6317, 0.3954], ["Si", 0.9982, 0.2488, 0.3552], ["Si", 0.2473, 0.9981, 0.3547], ["Si", 0.0051, 0.754, 0.352], ["Si", 0.2473, 0.4984, 0.3527], ["Si", 0.4934, 0.244, 0.3497], ["Si", 0.7482, 0.9967, 0.3548], ["Si", 0.5005, 0.7515, 0.3541], ["Si", 0.7542, 0.5023, 0.3522], ["Si", 0.125, 0.125, 0.3084], ["Si", 0.375, 0.375, 0.3084], ["Si", 0.125, 0.625, 0.3084], ["Si", 0.375, 0.875, 0.3084], ["Si", 0.625, 0.125, 0.3084], ["Si", 0.875, 0.375, 0.3084], ["Si", 0.625, 0.625, 0.3084], ["Si", 0.875, 0.875, 0.3084], ["Si", 0.0, 0.0, 0.2644], ["Si", 0.25, 0.25, 0.2644], ["Si", 0.0, 0.5, 0.2644], ["Si", 0.25, 0.75, 0.2644], ["Si", 0.5, 0.0, 0.2644], ["Si", 0.75, 0.25, 0.2644], ["Si", 0.5, 0.5, 0.2644], ["Si", 0.75, 0.75, 0.2644], ["Si", 0.125, 0.375, 0.2203], ["Si", 0.375, 0.125, 0.2203], ["Si", 0.125, 0.875, 0.2203], ["Si", 0.375, 0.625, 0.2203], ["Si", 0.625, 0.375, 0.2203], ["Si", 0.875, 0.125, 0.2203], ["Si", 0.625, 0.875, 0.2203], ["Si", 0.875, 0.625, 0.2203], ["Si", 0.0, 0.25, 0.1762], ["Si", 0.25, 0.0, 0.1762], ["Si", 0.0, 0.75, 0.1762], ["Si", 0.25, 0.5, 0.1762], ["Si", 0.5, 0.25, 0.1762], ["Si", 0.75, 0.0, 0.1762], ["Si", 0.5, 0.75, 0.1762], ["Si", 0.75, 0.5, 0.1762], ["Si", 0.125, 0.125, 0.1322], ["Si", 0.375, 0.375, 0.1322], ["Si", 0.125, 0.625, 0.1322], ["Si", 0.375, 0.875, 0.1322], ["Si", 0.625, 0.125, 0.1322], ["Si", 0.875, 0.375, 0.1322], ["Si", 0.625, 0.625, 0.1322], ["Si", 0.875, 0.875, 0.1322], ["Si", 0.9987, 0.0043, 0.0866], ["Si", 0.2598, 0.2428, 0.0871], ["Si", 0.9983, 0.5012, 0.086], ["Si", 0.2441, 0.7561, 0.0887], ["Si", 0.4976, 0.9991, 0.0879], ["Si", 0.7513, 0.2525, 0.0854], ["Si", 0.4979, 0.4959, 0.0883], ["Si", 0.7525, 0.752, 0.0882], ["Si", 0.1315, 0.369, 0.0462], ["Si", 0.3806, 0.1145, 0.0381], ["Si", 0.1239, 0.8797, 0.0421], ["Si", 0.3628, 0.6209, 0.0489], ["Si", 0.6202, 0.3768, 0.0406], ["Si", 0.8722, 0.1223, 0.0393], ["Si", 0.6254, 0.878, 0.0452], ["Si", 0.8786, 0.6368, 0.0409], ["Si", 0.0353, 0.2284, 0.0003], ["Si", 0.2291, 0.0101, 0.9921], ["Si", 0.9776, 0.791, 0.9941], ["Si", 0.2509, 0.4937, 0.001], ["Si", 0.5344, 0.2136, 0.9958], ["Si", 0.7439, 0.986, 0.9928], ["Si", 0.5046, 0.7304, 0.0099], ["Si", 0.7227, 0.538, 0.0011], ["O", 0.1913, 0.822, 0.8647], ["O", 0.0311, 0.998, 0.4948], ["O", 0.6148, 0.6419, 0.9853], ["O", 0.6521, 0.65, 0.8778], ["Sm", 0.4031, 0.9487, 0.6605], ["Al", 0.2754, 0.2494, 0.8536], ["Al", 0.7385, 0.0262, 0.8976], ["Al", 0.3715, 0.8952, 0.5237], ["O", 0.0879, 0.0937, 0.7374], ["O", 0.4927, 0.3067, 0.5551], ["O", 0.889, 0.6105, 0.5723], ["Sm", 0.8114, 0.5493, 0.8881], ["Sm", 0.296, 0.3058, 0.553], ["O", 0.627, 0.5742, 0.5591], ["O", 0.8703, 0.9043, 0.7668], ["O", 0.1333, 0.6243, 0.4614], ["Sm", 0.2653, 0.6125, 0.622], ["Al", 0.2057, 0.755, 0.7096], ["O", 0.3311, 0.8646, 0.72], ["O", 0.8657, 0.8882, 0.9885], ["O", 0.0419, 0.7785, 0.9469], ["O", 0.8585, 0.9083, 0.6838], ["O", 0.6904, 0.3094, 0.6602], ["O", 0.4218, 0.1771, 0.854], ["O", 0.5875, 0.3684, 0.8152], ["Sm", 0.3229, 0.9894, 0.872], ["O", 0.1671, 0.5362, 0.9574], ["O", 0.5015, 0.9214, 0.8734], ["O", 0.1765, 0.7788, 0.7724], ["O", 0.7047, 0.1513, 0.7774], ["Al", 0.9993, 0.4643, 0.8278], ["O", 0.3803, 0.3783, 0.4502], ["O", 0.1558, 0.7203, 0.5718], ["O", 0.0469, 0.7536, 0.6958], ["O", 0.7442, 0.9258, 0.8526], ["O", 0.8559, 0.5245, 0.8172], ["O", 0.2489, 0.8065, 0.6457], ["O", 0.2299, 0.2428, 0.4919], ["O", 0.6541, 0.1473, 0.8758], ["Sm", 0.9284, 0.6096, 0.6567], ["O", 0.2867, 0.1061, 0.6772], ["O", 0.447, 0.3106, 0.6496], ["Al", 0.7448, 0.6716, 0.5804], ["O", 0.7497, 0.3393, 0.5667], ["O", 0.1215, 0.5654, 0.8127], ["O", 0.0103, 0.3594, 0.5665], ["O", 0.8511, 0.6506, 0.7277], ["Sm", 0.2464, 0.732, 0.9298], ["O", 0.6669, 0.1437, 0.9839], ["O", 0.2882, 0.9487, 0.5682], ["O", 0.3979, 0.6711, 0.8916], ["O", 0.8337, 0.1159, 0.5512], ["O", 0.7433, 0.8302, 0.5708], ["Sm", 0.9987, 0.0544, 0.6691], ["O", 0.2461, 0.9523, 0.9425], ["O", 0.7326, 0.3672, 0.8872], ["O", 0.7438, 0.6805, 0.4857], ["Al", 0.1081, 0.4107, 0.9242], ["O", 0.9551, 0.4927, 0.486], ["O", 0.9683, 0.0223, 0.8354], ["O", 0.121, 0.1153, 0.9796], ["O", 0.5432, 0.6677, 0.7092], ["O", 0.8605, 0.1668, 0.7101], ["Al", 0.5788, 0.6814, 0.6551], ["O", 0.2606, 0.5967, 0.7041], ["Sm", 0.7977, 0.2738, 0.942], ["O", 0.0103, 0.3424, 0.7899], ["Sm", 0.5738, 0.0271, 0.8212], ["Al", 0.0465, 0.359, 0.6248], ["Al", 0.6494, 0.3048, 0.7696], ["O", 0.548, 0.8249, 0.6329], ["Al", 0.5635, 0.7341, 0.7612], ["O", 0.3517, 0.9885, 0.7977], ["O", 0.471, 0.5625, 0.6382], ["O", 0.1756, 0.1286, 0.8698], ["Al", 0.9134, 0.8032, 0.7249], ["Sm", 0.7176, 0.0064, 0.7223], ["O", 0.5293, 0.3078, 0.7307], ["Sm", 0.7565, 0.4862, 0.5073], ["Sm", 0.2725, 0.1336, 0.7517], ["O", 0.7499, 0.2993, 0.4807], ["O", 0.3141, 0.7694, 0.4885], ["O", 0.4221, 0.786, 0.9703], ["Sm", 0.1656, 0.4363, 0.7588], ["O", 0.5587, 0.515, 0.4762], ["O", 0.8651, 0.8734, 0.4596], ["O", 0.2018, 0.2994, 0.6198], ["Al", 0.7829, 0.5509, 0.7676], ["Al", 0.8245, 0.3187, 0.6932], ["O", 0.873, 0.0951, 0.9191], ["O", 0.2468, 0.3482, 0.9011], ["Sm", 0.4358, 0.4855, 0.7048], ["Al", 0.5602, 0.233, 0.6813], ["Al", 0.3284, 0.8396, 0.7771], ["O", 0.6858, 0.9435, 0.9438], ["O", 0.2721, 0.3371, 0.7109], ["Al", 0.1765, 0.8642, 0.596], ["O", 0.7648, 0.3984, 0.7419], ["Al", 0.5917, 0.8827, 0.5807], ["Al", 0.5887, 0.2965, 0.867], ["O", 0.0063, 0.4561, 0.8841], ["O", 0.9441, 0.4126, 0.6725], ["Sm", 0.5042, 0.5686, 0.8425], ["O", 0.5571, 0.0749, 0.6852], ["O", 0.4853, 0.4109, 0.888], ["O", 0.9541, 0.2138, 0.6269], ["O", 0.6201, 0.1233, 0.457], ["Sm", 0.9155, 0.9419, 0.5493], ["O", 0.7922, 0.4839, 0.9587], ["O", 0.6428, 0.6122, 0.7842], ["O", 0.4422, 0.9964, 0.4876], ["Sm", 0.6365, 0.1734, 0.534], ["Al", 0.3931, 0.3606, 0.9293], ["Sm", 0.0446, 0.0068, 0.901], ["O", 0.4759, 0.2339, 0.9481], ["Al", 0.8871, 0.2523, 0.575], ["Sm", 0.0634, 0.5537, 0.5463], ["O", 0.5681, 0.037, 0.5764], ["Al", 0.1113, 0.7313, 0.8237], ["O", 0.6018, 0.8902, 0.7631], ["O", 0.0905, 0.523, 0.6229], ["Sm", 0.5941, 0.4105, 0.6044], ["Sm", 0.4504, 0.6164, 0.5233], ["Sm", 0.5618, 0.7838, 0.916], ["O", 0.725, 0.6326, 0.637], ["O", 0.4256, 0.7173, 0.7913], ["Al", 0.2962, 0.2588, 0.6621], ["O", 0.2975, 0.5091, 0.5554], ["O", 0.9577, 0.7569, 0.8376], ["O", 0.2552, 0.297, 0.799], ["O", 0.4884, 0.8001, 0.5463], ["O", 0.0086, 0.3105, 0.9552], ["O", 0.3677, 0.4287, 0.9789], ["Al", 0.8793, 0.8892, 0.8239], ["O", 0.0394, 0.9462, 0.6054], ["Sm", 0.9421, 0.1502, 0.7814]]}, "structure_after_r2scan": {"lattice_angstrom": [[10.88, 0.0, 0.0], [0.0, 10.88, 0.0], [0.0, 0.0, 30.866]], "sites_fractional": [["Si", 0.98, 0.9666, 0.4455], ["Si", 0.2655, 0.2724, 0.441], ["Si", 0.0219, 0.5297, 0.4363], ["Si", 0.2351, 0.7278, 0.4413], ["Si", 0.5086, 0.0248, 0.44], ["Si", 0.7269, 0.224, 0.4354], ["Si", 0.4876, 0.4605, 0.4314], ["Si", 0.7672, 0.7628, 0.4424], ["Si", 0.1237, 0.3765, 0.3969], ["Si", 0.3678, 0.1273, 0.3964], ["Si", 0.1236, 0.8702, 0.3988], ["Si", 0.3764, 0.6199, 0.3968], ["Si", 0.6283, 0.3618, 0.3887], ["Si", 0.8801, 0.1149, 0.3996], ["Si", 0.6204, 0.8729, 0.4005], ["Si", 0.8767, 0.6343, 0.3944], ["Si", 0.9979, 0.2476, 0.354], ["Si", 0.2469, 0.9971, 0.3534], ["Si", 0.0031, 0.7526, 0.3508], ["Si", 0.2489, 0.4986, 0.3519], ["Si", 0.4932, 0.2428, 0.3493], ["Si", 0.748, 0.9969, 0.3541], ["Si", 0.4999, 0.7502, 0.3537], ["Si", 0.7534, 0.502, 0.3517], ["Si", 0.125, 0.125, 0.3084], ["Si", 0.375, 0.375, 0.3084], ["Si", 0.125, 0.625, 0.3084], ["Si", 0.375, 0.875, 0.3084], ["Si", 0.625, 0.125, 0.3084], ["Si", 0.875, 0.375, 0.3084], ["Si", 0.625, 0.625, 0.3084], ["Si", 0.875, 0.875, 0.3084], ["Si", 0.0, 0.0, 0.2644], ["Si", 0.25, 0.25, 0.2644], ["Si", 0.0, 0.5, 0.2644], ["Si", 0.25, 0.75, 0.2644], ["Si", 0.5, 0.0, 0.2644], ["Si", 0.75, 0.25, 0.2644], ["Si", 0.5, 0.5, 0.2644], ["Si", 0.75, 0.75, 0.2644], ["Si", 0.125, 0.375, 0.2203], ["Si", 0.375, 0.125, 0.2203], ["Si", 0.125, 0.875, 0.2203], ["Si", 0.375, 0.625, 0.2203], ["Si", 0.625, 0.375, 0.2203], ["Si", 0.875, 0.125, 0.2203], ["Si", 0.625, 0.875, 0.2203], ["Si", 0.875, 0.625, 0.2203], ["Si", 0.0, 0.25, 0.1762], ["Si", 0.25, 0.0, 0.1762], ["Si", 0.0, 0.75, 0.1762], ["Si", 0.25, 0.5, 0.1762], ["Si", 0.5, 0.25, 0.1762], ["Si", 0.75, 0.0, 0.1762], ["Si", 0.5, 0.75, 0.1762], ["Si", 0.75, 0.5, 0.1762], ["Si", 0.125, 0.125, 0.1322], ["Si", 0.375, 0.375, 0.1322], ["Si", 0.125, 0.625, 0.1322], ["Si", 0.375, 0.875, 0.1322], ["Si", 0.625, 0.125, 0.1322], ["Si", 0.875, 0.375, 0.1322], ["Si", 0.625, 0.625, 0.1322], ["Si", 0.875, 0.875, 0.1322], ["Si", 0.9984, 0.0044, 0.0873], ["Si", 0.259, 0.2425, 0.0886], ["Si", 0.9984, 0.5029, 0.0868], ["Si", 0.2432, 0.7564, 0.0894], ["Si", 0.4978, 0.9988, 0.0891], ["Si", 0.7489, 0.2556, 0.0857], ["Si", 0.4974, 0.4971, 0.0885], ["Si", 0.7499, 0.7544, 0.0899], ["Si", 0.1359, 0.3729, 0.0481], ["Si", 0.3766, 0.1128, 0.0409], ["Si", 0.1205, 0.8765, 0.043], ["Si", 0.3635, 0.6244, 0.0497], ["Si", 0.6174, 0.3787, 0.04], ["Si", 0.8718, 0.1263, 0.0412], ["Si", 0.6262, 0.8802, 0.0466], ["Si", 0.875, 0.6403, 0.0439], ["Si", 0.0365, 0.2336, 0.0043], ["Si", 0.2256, 0.0101, 0.9956], ["Si", 0.9689, 0.79, 0.9966], ["Si", 0.2586, 0.4922, 0.0024], ["Si", 0.5259, 0.212, 0.9987], ["Si", 0.7426, 0.9935, 0.9953], ["Si", 0.5035, 0.7364, 0.011], ["Si", 0.7207, 0.5479, 0.0035], ["O", 0.1731, 0.8051, 0.8685], ["O", 0.0371, 0.9958, 0.4921], ["O", 0.6129, 0.6476, 0.9868], ["O", 0.6456, 0.6503, 0.8731], ["Sm", 0.4082, 0.9712, 0.6467], ["Al", 0.2544, 0.2613, 0.8535], ["Al", 0.7214, 0.0396, 0.9015], ["Al", 0.3699, 0.8986, 0.52], ["O", 0.1154, 0.1101, 0.746], ["O", 0.4943, 0.2941, 0.5536], ["O", 0.8738, 0.6061, 0.5584], ["Sm", 0.8262, 0.5846, 0.8907], ["Sm", 0.2916, 0.286, 0.5522], ["O", 0.6162, 0.5726, 0.56], ["O", 0.8766, 0.8998, 0.7757], ["O", 0.1304, 0.6245, 0.459], ["Sm", 0.2667, 0.5798, 0.6179], ["Al", 0.2236, 0.7485, 0.6914], ["O", 0.308, 0.8644, 0.7155], ["O", 0.8718, 0.902, 0.9873], ["O", 0.0241, 0.7601, 0.949], ["O", 0.903, 0.9023, 0.6943], ["O", 0.6997, 0.2992, 0.6646], ["O", 0.3794, 0.1667, 0.8367], ["O", 0.5984, 0.3668, 0.8153], ["Sm", 0.2899, 0.9831, 0.8667], ["O", 0.1659, 0.5316, 0.961], ["O", 0.4788, 0.9414, 0.8788], ["O", 0.1259, 0.8024, 0.778], ["O", 0.7104, 0.146, 0.7787], ["Al", 0.9916, 0.461, 0.8289], ["O", 0.3766, 0.3732, 0.45], ["O", 0.1645, 0.7137, 0.5648], ["O", 0.0656, 0.7355, 0.6969], ["O", 0.7252, 0.9256, 0.8599], ["O", 0.845, 0.5209, 0.8203], ["O", 0.2629, 0.791, 0.6376], ["O", 0.2214, 0.2345, 0.4887], ["O", 0.6376, 0.1573, 0.8769], ["Sm", 0.9221, 0.6189, 0.6648], ["O", 0.2548, 0.1099, 0.6649], ["O", 0.4525, 0.2775, 0.6482], ["Al", 0.7398, 0.6677, 0.578], ["O", 0.7576, 0.3306, 0.5678], ["O", 0.0998, 0.5713, 0.8096], ["O", 0.022, 0.3483, 0.5662], ["O", 0.8734, 0.6518, 0.7384], ["Sm", 0.2396, 0.7292, 0.934], ["O", 0.6592, 0.1431, 0.9886], ["O", 0.2929, 0.9499, 0.5666], ["O", 0.393, 0.6712, 0.8915], ["O", 0.8399, 0.1048, 0.5555], ["O", 0.7393, 0.8273, 0.5698], ["Sm", 0.0344, 0.0601, 0.6731], ["O", 0.2336, 0.9529, 0.946], ["O", 0.7514, 0.3784, 0.8905], ["O", 0.7224, 0.6839, 0.4828], ["Al", 0.1082, 0.4113, 0.9262], ["O", 0.9546, 0.4817, 0.4798], ["O", 0.9557, 0.0086, 0.8465], ["O", 0.1201, 0.1194, 0.9841], ["O", 0.5444, 0.6912, 0.706], ["O", 0.8782, 0.1616, 0.7139], ["Al", 0.5751, 0.6765, 0.6521], ["O", 0.2663, 0.5905, 0.6987], ["Sm", 0.7933, 0.294, 0.9512], ["O", 0.9973, 0.34, 0.792], ["Sm", 0.5577, 0.0288, 0.8209], ["Al", 0.0474, 0.3686, 0.6259], ["Al", 0.6574, 0.2982, 0.7699], ["O", 0.5368, 0.8107, 0.6266], ["Al", 0.5494, 0.7375, 0.7599], ["O", 0.3452, 0.9663, 0.7954], ["O", 0.4777, 0.5448, 0.6441], ["O", 0.151, 0.1448, 0.8714], ["Al", 0.9632, 0.8026, 0.7384], ["Sm", 0.7347, 0.9903, 0.7242], ["O", 0.5292, 0.2928, 0.7338], ["Sm", 0.7569, 0.4824, 0.5059], ["Sm", 0.3037, 0.1635, 0.7626], ["O", 0.7577, 0.2858, 0.4814], ["O", 0.3075, 0.7802, 0.4843], ["O", 0.4215, 0.7922, 0.9717], ["Sm", 0.1331, 0.4435, 0.7495], ["O", 0.561, 0.4972, 0.4752], ["O", 0.8653, 0.8704, 0.4602], ["O", 0.2121, 0.3436, 0.6247], ["Al", 0.7782, 0.5498, 0.7701], ["Al", 0.838, 0.3112, 0.6963], ["O", 0.8527, 0.1097, 0.9244], ["O", 0.249, 0.3506, 0.9036], ["Sm", 0.447, 0.5, 0.7164], ["Al", 0.5662, 0.2223, 0.6837], ["Al", 0.2911, 0.8325, 0.771], ["O", 0.6799, 0.9493, 0.9474], ["O", 0.284, 0.3382, 0.7137], ["Al", 0.1838, 0.8531, 0.5913], ["O", 0.766, 0.3988, 0.7422], ["Al", 0.5873, 0.876, 0.5776], ["Al", 0.6191, 0.3149, 0.868], ["O", 0.0135, 0.4609, 0.8851], ["O", 0.9657, 0.4109, 0.6823], ["Sm", 0.4906, 0.5622, 0.8413], ["O", 0.5587, 0.0636, 0.6883], ["O", 0.4932, 0.3992, 0.8892], ["O", 0.9608, 0.2234, 0.6301], ["O", 0.6225, 0.1211, 0.454], ["Sm", 0.9238, 0.9261, 0.5477], ["O", 0.7976, 0.5071, 0.9611], ["O", 0.6224, 0.5992, 0.7771], ["O", 0.448, 0.0062, 0.4879], ["Sm", 0.6387, 0.159, 0.5337], ["Al", 0.3965, 0.3568, 0.9304], ["Sm", 0.027, 0.0148, 0.9128], ["O", 0.4613, 0.2246, 0.9518], ["Al", 0.8954, 0.2448, 0.5763], ["Sm", 0.0618, 0.5481, 0.5401], ["O", 0.5541, 0.0297, 0.5836], ["Al", 0.0856, 0.728, 0.8282], ["O", 0.6066, 0.8828, 0.7689], ["O", 0.0649, 0.5343, 0.62], ["Sm", 0.5948, 0.398, 0.6055], ["Sm", 0.447, 0.6145, 0.5172], ["Sm", 0.5587, 0.7914, 0.9142], ["O", 0.7259, 0.6333, 0.6354], ["O", 0.3988, 0.7062, 0.7818], ["Al", 0.297, 0.264, 0.6634], ["O", 0.2979, 0.4935, 0.5508], ["O", 0.9326, 0.7467, 0.8485], ["O", 0.2431, 0.3361, 0.8022], ["O", 0.4898, 0.8046, 0.5396], ["O", 0.01, 0.3127, 0.9585], ["O", 0.3776, 0.4385, 0.978], ["Al", 0.8621, 0.8837, 0.8325], ["O", 0.0504, 0.935, 0.605], ["Sm", 0.9541, 0.139, 0.7881]]}, "definitions": "The barrier for holes is the channel's valence edge less the insulator's, and that for electrons is the insulator's conduction edge less the channel's. By our own rule, the glass's valence edge passes over one filled level for every 20 anions, which in oxides usually puts it 0.2 to 0.7 eV under the highest, and with nitrogen can put it further. Its conduction edge passes over up to as many empty levels that are spread over fewer than ten atoms.", "run_times": ["r²SCAN and HSE06 on the channel's crystal in our DFT code (8 atoms): 26 s on 16 vCPUs (Intel Xeon).", "melt, quench and vibrations of the glass with PET-MAD, 6 runs (105 atoms): 2,243 to 2,611 s each on 4 vCPUs (AMD EPYC).", "r²SCAN relaxation of the glass in our DFT code, 6 runs (105 atoms): 200 to 678 s each on 16 vCPUs (AMD EPYC, Intel Xeon).", "levels of the glass in our DFT code, once with HSE06 and twice with dielectric-dependent PBE0, 6 runs (105 atoms): 163 to 250 s each on 16 vCPUs (AMD EPYC).", "melt and quench of the insulator on the channel with PET-MAD, 10 runs (224 atoms): 530 to 1,203 s each on 16 vCPUs (AMD EPYC, Intel Xeon).", "r²SCAN relaxation of the stack in our DFT code, 10 runs (224 atoms): 123 to 314 s each on 16 vCPUs (AMD EPYC, Intel Xeon)."]}